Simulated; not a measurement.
{"formula": "UCo4B", "space_group": "P6/mmm", "property": "surface energy and work function", "of": {"face": "(1 0 -1 0)", "terminations": ["CoB, with 4 Co at 0.71 Å beneath it as cut", "U2Co2, with CoB at 1.42 Å beneath it as cut"]}, "method": {"name": "r²SCAN on a slab", "program": "dft", "known_error": "In our r²SCAN tests on four faces of Fe and Ni, work functions were 0.25 to 1.0 eV too low, and Fe's mean surface energy matched measurement; other magnets' are untested."}, "notes": ["The slab was started in the crystal's magnetic order, and no other was tried at the face.", "Its f electrons can settle in other orbitals than the crystal's, which isn't checked directly. In our tests that moved a metal's surface energy by about 0.1 J/m², and made an oxide's far too high.", "The surface stress is rough: in our test on one face of a metal, it went from 0.8 to 1.9 N/m with the mesh and the thickness.", "The moments are sizes, for each element's outermost atoms, however deep those lie. Each is within a sphere whose radius is about 0.4 of its atom's shortest bond, so a change in that bond at the face changes the value by that alone.", "The cut breaks 32.7 U–Co (2.84 to 3.16 Å), 20.8 Co–Co (2.44 to 2.84 Å), 8.9 U–B (2.84 Å) and 6.0 Co–B (2.02 Å) bonds per nm², for the two new faces together.", "The slab's two sides differ, so its energy and stress are their means, and any pair of numbers is in the order of the terminations.", "The slab is bare and stoichiometric. A learned potential (PET-OMat) chose its cut and starting positions, from which r²SCAN relaxed it, with its middle held. A reconstruction may have been missed, and no other thickness was tried.", "The values leave out spin–orbit coupling.", "The remaining notes are on the crystal's structure and ground state.", "r²SCAN puts the magnetic metals Cr, Fe and Co too low in energy beside many of their compounds, so one that has been made can seem unstable, most of all where that element is among its competing phases.", "A partly filled 5f shell has several states in r²SCAN, and a calculation can end in one that is up to 0.1 eV per atom above the lowest, with another gap and another ranking of the magnetic orders. In our tests, r²SCAN's volumes for metals with moments on uranium ran from 4% too small to 7% too large.", "DFT can miss strong correlation in the 5f bands of uranium, so the real states at the Fermi level may be quite different.", "r²SCAN can give a metal moments that are too large, or that the real one lacks, and can choose the wrong order."], "caution": "The crystal's structure or ground state is in some doubt; see the notes after the results.", "values": {"mean_surface_energy_J_per_m2": 2.25, "work_function_eV": [5.08, 3.6], "mean_tensile_surface_stress_averaged_over_directions_N_per_m": 1.6, "outer_atoms_move_out_from_slab_middle_A": [{"Co": -0.52, "B": 0.01}, {"Co": 0.05, "U": {"least": -0.34, "greatest": 0.05}}], "moment_within_spheres_of_topmost_atoms_μB": [{"Co": 1.9, "U": 1.9}, {"Co": 1.37, "U": 2.26}], "their_moment_within_spheres_in_the_crystal_μB": [{"Co": 1.75, "U": {"least": 1.89, "greatest": 2.23}}, {"Co": 0.88, "U": {"least": 1.89, "greatest": 2.23}}]}, "structure": {"cell": {"a": 4.927, "c": 6.821}, "sites": [["U", "1a", 0, 0, 0], ["U", "1b", 0, 0, 0.5], ["Co", "2c", "1/3", "2/3", 0], ["Co", "6i", 0.5, 0, 0.2904], ["B", "2d", "1/3", "2/3", 0.5]], "relaxed_in": "r²SCAN", "starting_structure": "a calculated one from the Materials Project", "slab": {"atoms": 36, "thickness_A": 12.8, "surface_cell": {"a": 4.93, "b": 6.82, "gamma": 90.0}}}, "ground_state": {"method": "r²SCAN", "program": "dft", "energy_above_hull_meV_per_atom": 12, "magnetic_order": "ferrimagnetic"}, "notes_on_the_results": {"notes": ["The remaining notes are on the crystal's structure and ground state.", "The ground state's moments on uranium are the spins alone, without the orbital moments that spin–orbit coupling brings. The real moments on uranium, and their order, may be quite different, and in many such metals they vanish."]}, "run_times": {"this_property": ["The learned potential PET-OMat, first guess at the structure, which DFT may not use (12 atoms): 9 s on 4 vCPUs (AMD EPYC).", "The learned potential PET-OMat, screening and relaxations of candidate slabs, 3 runs (at most 96 atoms): from 1.9 min (1 face) to 5.7 min (12 faces) on 16 vCPUs, summing to 11 min.", "r²SCAN relaxation in a fixed cell, 3 runs (spin-polarised, cell with vacuum): from 31 s (24 atoms, 64 k-points, 4 steps) to 19 min (96 atoms, 16 k-points, 12 steps) on 16 vCPUs (AMD EPYC), summing to 22 min.", "r²SCAN single point, 6 runs (spin-polarised): from 16 s (12 atoms, 1,210 k-points) to 10 min (24 atoms, 825 k-points) on 16 vCPUs (AMD EPYC), summing to 22 min.", "Together these used 14 vCPU-hours.", "These runs were for 3 cuts of its faces together."]}}